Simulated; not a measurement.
{"formula": "La2Pt3AgGe4", "space_group": "P-4m2", "property": "Bader charges", "method": {"name": "r²SCAN, with Bader's analysis of the density", "program": "our DFT code", "known_error": "In our tests on over 100 crystals, our DFT code's and VASP's mean charges of an element differed by 0.01 e in the median, and by about 0.3 e at most, in perchlorates, where our DFT code's match a calculation with all the electrons."}, "notes": ["Sites are numbered by element in the order of the structure's list, and are given only where an element's atoms differ by 0.05 e or more.", "A Bader charge is not an oxidation state: in a salt it's usually smaller, and in an alloy it also counts how the atoms share the space.", "Our own script averages the atoms' charges, and gives any maximum of the density on a bond between two like atoms of a non-metal or metalloid to those atoms.", "Electrons between the atoms, as in an electride, count as an atom's unless the density has a maximum there.", "The values leave out spin–orbit coupling."], "structure": {"cell": {"a": 4.424, "c": 10.113}, "sites": [["La", "2g", 0, 0.5, 0.2549], ["Pt", "1a", 0, 0, 0], ["Pt", "2g", 0, 0.5, 0.6174], ["Ag", "1b", 0.5, 0.5, 0], ["Ge", "1c", 0.5, 0.5, 0.5], ["Ge", "1d", 0, 0, 0.5], ["Ge", "2g", 0, 0.5, 0.8637]], "relaxed_in": "r²SCAN", "starting_structure": "a calculated one from the Alexandria database"}, "values": {"mean_charges_e": {"La": 1.64, "Pt": -1.19, "Ag": -0.26, "Ge": 0.14}, "charges_of_unlike_sites_e": {"Pt1": -1.03, "Pt2": -1.28, "Ge1": 0.3, "Ge2": 0.29, "Ge3": -0.01}, "mean_basin_volumes_Å3": {"La": 21.4, "Pt": 23.4, "Ag": 18.9, "Ge": 16.5}}, "ground_state": {"method": "r²SCAN", "program": "our DFT code", "energy_above_hull_meV_per_atom": 14, "magnetic_order": "none"}, "run_times": {"this_property": ["Our DFT code, r²SCAN single point with Bader charges (10 atoms, 432 k-points): 55 s on 4 vCPUs (AMD EPYC)."]}}